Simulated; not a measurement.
{"formula": "Li5AtCl4", "space_group": "P3m1", "property": "band gap", "method": {"name": "HSE06, without phonons or spin–orbit coupling, but for the values that name the coupling", "program": "dft", "known_error": "We have no test against measurement on compounds of At, and in our tests on ten ionic halides to which it gave 4 to 6 eV, HSE06 was 1.1 to 2.6 eV narrower than the measured band gap."}, "notes": ["The change that spin–orbit coupling makes to the gap is from HSE06 made self-consistent with it.", "The remaining notes are on the crystal's structure and ground state.", "Nearly all the compounds of At from which the hull is built are copies of like elements' compounds, so a missing competing phase is likelier than usual.", "Spin–orbit coupling, left out unless a result names it, is strong in At. In our r²SCAN tests it raised four astatides' formation energies by 0.2 eV per At atom, lowered KAtF₄'s by as much, and narrowed the astatides' gaps by up to 0.9 eV."], "structure": {"cell": {"a": 4.096, "c": 32.189}, "sites": [["Li", "1a", 0, 0, 0], ["Li", "1a", 0, 0, 0.1836], ["Li", "1a", 0, 0, 0.3677], ["Li", "1a", 0, 0, 0.5518], ["Li", "1a", 0, 0, 0.7762], ["Li", "1b", "1/3", "2/3", 0.0915], ["Li", "1b", "1/3", "2/3", 0.2756], ["Li", "1b", "1/3", "2/3", 0.4598], ["Li", "1b", "1/3", "2/3", 0.6433], ["Li", "1b", "1/3", "2/3", 0.8671], ["At", "1a", 0, 0, 0.6852], ["At", "1a", 0, 0, 0.9089], ["Cl", "1a", 0, 0, 0.1099], ["Cl", "1a", 0, 0, 0.2941], ["Cl", "1a", 0, 0, 0.4782], ["Cl", "1b", "1/3", "2/3", 0.0179], ["Cl", "1b", "1/3", "2/3", 0.202], ["Cl", "1b", "1/3", "2/3", 0.3861], ["Cl", "1b", "1/3", "2/3", 0.5703], ["Cl", "1b", "1/3", "2/3", 0.7942]], "relaxed_in": "r²SCAN", "starting_structure": "a guess, made by putting other elements into another crystal's structure, with its cell estimated from like compounds, by learned potentials and a fit to DFT's volumes"}, "values": {"band_gap_eV": 3.21, "gap_type": "direct", "valence_top_at": "Γ", "conduction_bottom_at": "Γ", "least_direct_gap_eV": 3.21, "band_gap_with_spin_orbit_eV": 2.2, "least_direct_gap_with_spin_orbit_eV": 2.2}, "ground_state": {"method": "r²SCAN", "program": "dft", "energy_above_hull_meV_per_atom": 39, "band_gap_eV": 2.82, "band_gap_with_spin_orbit_eV": 1.88, "magnetic_order": "none"}, "run_times": {"this_property": ["HSE06 single point with band energies (20 atoms, 36 k-points, bands at 1 k-point): 89 s on 16 vCPUs (Intel Xeon).", "HSE06 single point (20 atoms, 16 k-points): 20 s on 16 vCPUs (Intel Xeon).", "HSE06+SOC single point (20 atoms, 16 k-points): 4.8 min on 16 vCPUs (Intel Xeon).", "Together these used 1.8 vCPU-hours."]}}